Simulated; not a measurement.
{"formula": "RbAc2I7", "space_group": "Cmmm", "property": "electric field gradients and quadrupole couplings", "method": {"name": "r²SCAN+rVV10", "program": "dft", "known_error": "In our tests on 74 crystals, 83 quadrupole couplings of various elements lay typically 10% from the measured ones, and within 25% four times in five, though small ones can be far off."}, "notes": ["The gradients are for atoms at rest. Vzz is the tensor's principal value of largest size. A coupling is the size of eQVzz/h, for the isotope's tabulated quadrupole moment Q (Stone, IAEA, INDC(NDS)-0833, 2021). A site's number counts its element's sites in the structure's order.", "Spin–orbit coupling is left out, which can move the gradients at and beside I. In our tests it moved some heavy elements' by next to nothing, and Bi's in Bi₂Se₃ by over half.", "We haven't compared a gradient at Ac with measurement, so the known error doesn't cover it.", "The remaining notes are on the crystal's structure and ground state.", "The gap of a halide in r²SCAN+rVV10 is typically 25 to 35% too narrow, by our tests.", "With spin–orbit coupling a gap in r²SCAN+rVV10 is usually too narrow, so it needn't be nearer the real one than the gap without."], "caution": "Some of these results are doubtful; see the notes after them.", "structure": {"cell": {"a": 10.284, "b": 16.276, "c": 6.406}, "sites": [["Rb", "2a", 0, 0, 0], ["Ac", "4j", 0, 0.2998, 0.5], ["I", "2c", 0.5, 0, 0.5], ["I", "4i", 0, 0.2721, 0], ["I", "8q", 0.1888, 0.1328, 0.5]], "relaxed_in": "r²SCAN+rVV10", "starting_structure": "a guess, made by putting other elements into a known structure and scaling its cell"}, "values": {"sites": {"Rb": {"Vzz_1e21_V_per_m2": 0.95, "asymmetry": 0.84, "isotope": "87Rb", "quadrupole_coupling_size_MHz": 3.07, "highest_NQR_line_MHz": 1.7}, "Ac": {"Vzz_1e21_V_per_m2": 7.88, "asymmetry": 0.71}, "I1": {"Vzz_1e21_V_per_m2": -23.4, "asymmetry": 0.9, "Vzz_axis": "along a", "isotope": "127I", "quadrupole_coupling_size_MHz": 390, "highest_NQR_line_MHz": 105}, "I2": {"Vzz_1e21_V_per_m2": 16.7, "asymmetry": 0.27, "Vzz_axis": "along c (towards a neighbouring Ac)", "isotope": "127I", "quadrupole_coupling_size_MHz": 278, "highest_NQR_line_MHz": 82.2}, "I3": {"Vzz_1e21_V_per_m2": 7.05, "asymmetry": 0.36, "Vzz_axis": "at 49° to its shortest bond (to Ac)", "isotope": "127I", "quadrupole_coupling_size_MHz": 117, "highest_NQR_line_MHz": 34.4}}}, "ground_state": {"method": "r²SCAN+rVV10", "program": "dft", "energy_above_hull_meV_per_atom": 131, "magnetic_order": "none"}, "notes_on_the_results": {"notes": ["By Löwdin's projections, I1's p orbital along the axis of Vzz holds 1.85 electrons, and the two across it 1.73 each on average; I2's p orbital along the axis of Vzz holds 1.66 electrons, and the two across it 1.82 each on average; I3's p orbital along the axis of Vzz holds 1.72 electrons, and the two across it 1.82 each on average. These counts move charge from anions to cations, so they compare only between sites with like neighbours, and to about 0.03 electron. In our tests an imbalance of under 0.2 electron followed the gradient poorly.", "Where the asymmetry is near 1, Vzz's sign and axis say little."]}, "run_times": {"this_property": ["r²SCAN+rVV10 single point with electric field gradients (10 atoms, 72 k-points): 50 s on 4 vCPUs (Intel Xeon).", "r²SCAN+rVV10 single point (10 atoms, 72 k-points): 70 s on 4 vCPUs (Intel Xeon).", "Together these used 8.0 vCPU-minutes."]}}